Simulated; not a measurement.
{"series": "A molecule parts over two of the surface's atoms (the proton's relay: H₂O; the surface: GaN(0001), with NH₂ on three in four of the top Ga atoms and NH₃ on the rest; the atoms to which its halves are drawn: Ga and NH₂)", "what_changes": "the etchant", "about": "These values are gathered from the members' own records, and the series may have further members that aren't given here. A pair of members is compared in the methods that have both. The methods disagree on it if two put it in opposite orders, each by more than any stated margin, and it's otherwise too close to tell if one is within that margin. Signs are counted likewise. A percentage is null where the mean size is within the margin. Agreement between methods doesn't show that they're right.", "quantities": [{"quantity": "the barrier from the lowest earlier minimum on the surface to the saddle, in eV", "methods_and_checks": ["Plane-wave PAW DFT on slabs in the DFT code, with no zero-point terms. A learned potential proposed the structures, r²SCAN+rVV10 converged them, and any other method is a single point on those. This sort of step hasn't been checked against measurements. Where 17 saddles from the same search were set against experiments, mostly for small molecules on silicon and metals, r²SCAN+rVV10's energy from the gas was off by 0.38 eV on average (70% of their mean size), and too low in 16. RPBE has no dispersion term, so can put a state that dispersion binds, as it does a large adsorbed molecule, far too high. The methods' agreement is therefore also counted without it."]}, {"quantity": "the largest rise on the whole way from the reactants to the products, any desorption included, in eV", "methods_and_checks": ["Plane-wave PAW DFT on slabs in the DFT code, with no zero-point terms. A learned potential proposed the structures, r²SCAN+rVV10 converged them, and any other method is a single point on those. This sort of step hasn't been checked against measurements. Where 17 saddles from the same search were set against experiments, mostly for small molecules on silicon and metals, r²SCAN+rVV10's energy from the gas was off by 0.38 eV on average (70% of their mean size), and too low in 16. RPBE has no dispersion term, so can put a state that dispersion binds, as it does a large adsorbed molecule, far too high. The methods' agreement is therefore also counted without it."]}, {"quantity": "the saddle's energy from the gas, in eV", "methods_and_checks": ["Plane-wave PAW DFT on slabs in the DFT code, with no zero-point terms. A learned potential proposed the structures, r²SCAN+rVV10 converged them, and any other method is a single point on those. This sort of step hasn't been checked against measurements. Where 17 saddles from the same search were set against experiments, mostly for small molecules on silicon and metals, r²SCAN+rVV10's energy from the gas was off by 0.38 eV on average (70% of their mean size), and too low in 16. RPBE has no dispersion term, so can put a state that dispersion binds, as it does a large adsorbed molecule, far too high. The methods' agreement is therefore also counted without it."], "members": [{"member": "HCl", "note": "Its own record lists a doubt. Its saddle is very loose, or another motion's.", "r²SCAN+rVV10": -0.33, "HSE06-D3(BJ)": -0.31, "rev-vdW-DF2": -0.4, "RPBE": -0.01, "ωB97M-V": -0.16}, {"member": "HF", "note": "Its own record lists a doubt.", "r²SCAN+rVV10": -0.04, "HSE06-D3(BJ)": 0.16, "rev-vdW-DF2": 0.21, "RPBE": 1.15, "ωB97M-V": 0.18}], "agreement": {"margin": 0.03, "all methods but RPBE": {"on_each_member's_sign": {"agree": 1, "disagree": 1}, "on_each_pair's_order": {"agree": 1, "disagree": 0}}, "all methods": {"on_each_member's_sign": {"agree": 0, "disagree": 1, "too_close_to_tell": 1}, "on_each_pair's_order": {"agree": 1, "disagree": 0}}, "HSE06-D3(BJ) against r²SCAN+rVV10": {"on_each_member's_sign": {"agree": 1, "disagree": 1}, "on_each_pair's_order": {"agree": 1, "disagree": 0}, "mean_difference": 0.11, "mean_absolute_difference_as_percent_of_the_mean_size": 59.5, "mean_absolute_difference_in_changes_between_members_as_percent_of_their_mean_size": 62.1}, "rev-vdW-DF2 against r²SCAN+rVV10": {"on_each_member's_sign": {"agree": 1, "disagree": 1}, "on_each_pair's_order": {"agree": 1, "disagree": 0}, "mean_difference": 0.09, "mean_absolute_difference_as_percent_of_the_mean_size": 86.5, "mean_absolute_difference_in_changes_between_members_as_percent_of_their_mean_size": 110.3}, "ωB97M-V against r²SCAN+rVV10": {"on_each_member's_sign": {"agree": 1, "disagree": 1}, "on_each_pair's_order": {"agree": 1, "disagree": 0}, "mean_difference": 0.195, "mean_absolute_difference_as_percent_of_the_mean_size": 105.4, "mean_absolute_difference_in_changes_between_members_as_percent_of_their_mean_size": 17.2}, "RPBE against r²SCAN+rVV10": {"on_each_member's_sign": {"agree": 0, "disagree": 1, "too_close_to_tell": 1}, "on_each_pair's_order": {"agree": 1, "disagree": 0}, "mean_difference": 0.755, "mean_absolute_difference_as_percent_of_the_mean_size": 408.1, "mean_absolute_difference_in_changes_between_members_as_percent_of_their_mean_size": 300.0}}}, {"quantity": "the adsorption energy, in eV", "methods_and_checks": ["Plane-wave PAW DFT on slabs in the DFT code, with no zero-point terms. A learned potential proposed the structures, r²SCAN+rVV10 converged them, and any other method is a single point on those. This sort of step hasn't been checked against measurements. Where 17 saddles from the same search were set against experiments, mostly for small molecules on silicon and metals, r²SCAN+rVV10's energy from the gas was off by 0.38 eV on average (70% of their mean size), and too low in 16. RPBE has no dispersion term, so can put a state that dispersion binds, as it does a large adsorbed molecule, far too high. The methods' agreement is therefore also counted without it."]}, {"quantity": "the reaction energy, in eV", "methods_and_checks": ["Plane-wave PAW DFT on slabs in the DFT code, with no zero-point terms. A learned potential proposed the structures, r²SCAN+rVV10 converged them, and any other method is a single point on those. This sort of step hasn't been checked against measurements. Where 17 saddles from the same search were set against experiments, mostly for small molecules on silicon and metals, r²SCAN+rVV10's energy from the gas was off by 0.38 eV on average (70% of their mean size), and too low in 16. RPBE has no dispersion term, so can put a state that dispersion binds, as it does a large adsorbed molecule, far too high. The methods' agreement is therefore also counted without it."], "members": [{"member": "HCl", "note": "Its own record lists a doubt.", "r²SCAN+rVV10": -1.33, "HSE06-D3(BJ)": -1.39, "rev-vdW-DF2": -1.29, "RPBE": -1.27, "ωB97M-V": -1.34}, {"member": "HF", "note": "Its own record lists a doubt.", "r²SCAN+rVV10": -1.29, "HSE06-D3(BJ)": -1.15, "rev-vdW-DF2": -1.25, "RPBE": -1.54, "ωB97M-V": -1.24}], "agreement": {"margin": 0.03, "all methods but RPBE": {"on_each_member's_sign": {"agree": 2, "disagree": 0}, "on_each_pair's_order": {"agree": 1, "disagree": 0}}, "all methods": {"on_each_member's_sign": {"agree": 2, "disagree": 0}, "on_each_pair's_order": {"agree": 0, "disagree": 1}}, "HSE06-D3(BJ) against r²SCAN+rVV10": {"on_each_member's_sign": {"agree": 2, "disagree": 0}, "on_each_pair's_order": {"agree": 1, "disagree": 0}, "mean_difference": 0.04, "mean_absolute_difference_as_percent_of_the_mean_size": 7.6, "mean_absolute_difference_in_changes_between_members_as_percent_of_their_mean_size": 500.0}, "rev-vdW-DF2 against r²SCAN+rVV10": {"on_each_member's_sign": {"agree": 2, "disagree": 0}, "on_each_pair's_order": {"agree": 1, "disagree": 0}, "mean_difference": 0.04, "mean_absolute_difference_as_percent_of_the_mean_size": 3.1, "mean_absolute_difference_in_changes_between_members_as_percent_of_their_mean_size": 0.0}, "ωB97M-V against r²SCAN+rVV10": {"on_each_member's_sign": {"agree": 2, "disagree": 0}, "on_each_pair's_order": {"agree": 1, "disagree": 0}, "mean_difference": 0.02, "mean_absolute_difference_as_percent_of_the_mean_size": 2.3, "mean_absolute_difference_in_changes_between_members_as_percent_of_their_mean_size": 150.0}, "RPBE against r²SCAN+rVV10": {"on_each_member's_sign": {"agree": 2, "disagree": 0}, "on_each_pair's_order": {"agree": 0, "disagree": 1}, "mean_difference": -0.095, "mean_absolute_difference_as_percent_of_the_mean_size": 11.8, "mean_absolute_difference_in_changes_between_members_as_percent_of_their_mean_size": 775.0}}}]}